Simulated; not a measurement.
{"formula": "Mg(BH4)2", "space_group": "F222", "property": "refractive index and optical absorption", "method": {"name": "r²SCAN by independent particles, moved to HSE06's gap, without excitons, local fields, phonons or spin–orbit coupling", "program": "dft", "known_error": "In our tests on 54 crystals with direct gaps over 1.2 eV, it missed the refractive index measured below the gap by 3% on average, while Abbe numbers were about a quarter too high, and absorption near the edge was often only half the measured."}, "notes": ["The onsets share the error of HSE06's gap. In our tests on 19 crystals other than halides to which it gave over 6 eV, HSE06 missed the measured gap, mostly an edge of absorption, by 0.65 eV on average, and was usually too narrow.", "The remaining notes are on the crystal's structure and ground state.", "The gap in r²SCAN is typically 20 to 30% too narrow, by our tests."], "values": {"refractive_index_at_long_wavelengths": 1.37, "electronic_permittivity": 1.87, "refractive_index_at_589_nm": 1.38, "birefringence_at_long_wavelengths": 0.007, "birefringence_at_589_nm": 0.007, "abbe_number": 45, "onset_of_direct_absorption_at_1_per_μm_eV": 8.14, "onset_above_band_gap_eV": 0.4, "onset_of_direct_absorption_at_10_per_μm_eV": 8.46, "direct_absorption_at_589_nm_per_μm": 0, "efficiency_of_an_ideal_solar_cell_0.5_μm_thick_by_direct_absorption_percent": 0.0}, "structure": {"cell": {"a": 9.923, "b": 11.491, "c": 11.601}, "sites": [["Mg", "4a", 0, 0, 0], ["Mg", "4c", 0.25, 0.25, 0.25], ["B", "16k", 0.1514, 0.1145, 0.1156], ["H", "16k", 0.0851, 0.177, 0.1795], ["H", "16k", 0.1234, 0.1424, 0.0172], ["H", "16k", 0.1247, 0.0143, 0.141], ["H", "16k", 0.2269, 0.1245, 0.3753]], "relaxed_in": "r²SCAN", "starting_structure": "a calculated one from the Open Quantum Materials Database"}, "ground_state": {"method": "r²SCAN", "program": "dft", "energy_above_hull_meV_per_atom": 0, "magnetic_order": "none"}, "notes_on_the_results": {"notes": ["Every transition is moved up by 0.36 eV, which makes the least direct gap 7.73 eV, as in HSE06. That is also its band gap.", "The transition across r²SCAN's least direct gap, at Γ, is forbidden or nearly so: its Kane energy 2|p|²/m is under 0.01 eV. The first transition at that point whose mean Kane energy is 1 eV or more lies 0.36 eV higher.", "Direct absorption that is under 1 per μm, but can still matter in a thick piece, begins at the least direct gap of 7.73 eV.", "Some polarisation reaches 1 per μm at 8.11 eV, and at 8.31 eV all of them do, a spread of 0.20 eV. By axis, it is first reached at 8.31 eV along a, 8.12 eV along b and 8.11 eV along c.", "Up to 15 eV, the mean ε₂, smoothed by 0.1 eV, has peaks of 3.5 at 10.1 eV and 2.8 at 11.2 eV.", "The remaining notes are on the crystal's structure and ground state.", "The crystal's structure is within 0.1 Å of space group I-4m2."]}, "run_times": {"this_property": ["HSE06 single point with band energies (22 atoms, 16 k-points, bands at 1 k-point): 10 s on 16 vCPUs (Intel Xeon).", "r²SCAN single point with independent-particle optics (22 atoms, 4×4×4 k-mesh, 103 bands, k·p interpolation between the k-points): 58 s on 4 vCPUs (Intel Xeon).", "r²SCAN single point with independent-particle optics (22 atoms, 4×4×4 k-mesh, 1 k-point for the optics, 52 empty bands): 24 s on 4 vCPUs (Intel Xeon).", "Together these used 8.1 vCPU-minutes."]}}